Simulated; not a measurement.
{"formula": "C8H10K4O13", "space_group": "C2", "property": "electronic permittivity and Born charges", "method": {"name": "HSE06 perturbation theory, with the ions held, on the structure from r²SCAN+rVV10", "program": "dft", "known_error": "In our tests of HSE06 on 19 crystals without moments, the electronic permittivity was typically 2% from the measured one, and at worst 35% too low, but no tested crystal was molecular or hydrogen-bonded."}, "notes": ["The indices and the reflectance, at normal incidence, hold well below the gap and above the vibrations, and the polarisability is by Clausius and Mossotti's relation. A single permittivity is a mean over directions, and the single index and the reflectance follow from the mean electronic permittivity. The principal indices are listed lowest first, and the birefringence is their spread.", "Tensors have x along a and y in the plane of a and b, and a Born tensor is that of the atom at its site's listed position, with a row for each direction of the field. An element's sites are numbered in the structure's order.", "The structure's stability wasn't tested in HSE06.", "The remaining notes are on the crystal's structure and ground state.", "The gap in r²SCAN+rVV10 is typically 20 to 30% too narrow, by our tests."], "values": {"electronic_permittivity": 2.3, "refractive_index": 1.52, "principal_refractive_indices": [1.491, 1.524, 1.534], "birefringence": 0.043, "reflectance_below_the_gap": 0.042, "electronic_polarisability_Å3_per_formula_unit": 27.2, "electronic_permittivity_tensor": [[2.31, 0, -0.03], [0, 2.35, 0], [-0.03, 0, 2.23]], "born_charges_e": [{"site": "K1", "mean": 1.24, "tensor": [[1.28, 0.06, -0.01], [0.02, 1.21, -0.01], [-0.02, -0.03, 1.23]]}, {"site": "K2", "mean": 1.19, "tensor": [[1.24, -0.01, 0.04], [-0.01, 1.15, 0.06], [0.04, -0.02, 1.17]]}, {"site": "H1", "mean": 0.59, "tensor": [[0.77, -0.37, -0.18], [-0.36, 0.6, 0.15], [-0.23, 0.23, 0.41]]}, {"site": "H2", "mean": -0.01, "tensor": [[0.01, 0, -0.06], [-0.05, -0.09, -0.07], [-0.09, -0.06, 0.04]]}, {"site": "H3", "mean": 0.61, "tensor": [[0.53, 0.2, -0.02], [0.31, 0.94, -0.05], [-0.05, -0.03, 0.36]]}, {"site": "H4", "mean": 0.03, "tensor": [[0.01, -0.03, -0.07], [0.01, 0.01, 0.05], [-0.06, -0.01, 0.07]]}, {"site": "H5", "mean": 0.63, "tensor": [[0.47, 0.27, 0.21], [0.28, 0.66, 0.37], [0.28, 0.5, 0.76]]}, {"site": "C1", "mean": 1.53, "tensor": [[1.62, -0.1, 0.28], [0.04, 1.15, 1.15], [0.08, 1.25, 1.83]]}, {"site": "C2", "mean": 0.4, "tensor": [[-0.14, 0.02, 0.02], [0.06, 1.03, -0.14], [0.22, -0.08, 0.32]]}, {"site": "C3", "mean": 0.41, "tensor": [[0.34, 0.27, 0.47], [0.1, 0.18, 0.04], [0.48, 0.03, 0.7]]}, {"site": "C4", "mean": 1.59, "tensor": [[1.61, 0.26, -0.28], [0.18, 2.77, -0.03], [-0.51, 0.06, 0.4]]}, {"site": "O1", "mean": -1.11, "tensor": [[-1.34, 0, 0.15], [0, -1.06, 0], [0.17, 0, -0.94]]}, {"site": "O2", "mean": -1.32, "tensor": [[-1.59, 0.14, -0.34], [0.42, -1.02, 0.45], [-0.57, 0.42, -1.35]]}, {"site": "O3", "mean": -1.03, "tensor": [[-0.77, -0.08, 0.02], [-0.08, -1.59, 0.13], [0.03, 0.15, -0.73]]}, {"site": "O4", "mean": -1.46, "tensor": [[-1.15, 0.22, 0.07], [0.27, -1.48, -0.82], [0.33, -1.09, -1.76]]}, {"site": "O5", "mean": -1.43, "tensor": [[-1.01, -0.01, 0.03], [0.38, -2.45, -0.11], [0.13, -0.05, -0.82]]}, {"site": "O6", "mean": -1.38, "tensor": [[-1.52, -0.37, 0.14], [-0.68, -1.79, 0.2], [0.27, 0.11, -0.83]]}, {"site": "O7", "mean": -1.03, "tensor": [[-1.02, 0, -0.4], [0.06, -0.74, 0.12], [-0.44, 0.08, -1.34]]}]}, "structure": {"cell": {"a": 15.364, "b": 4.975, "c": 12.489, "beta": 127.84}, "sites": [["K", "4c", 0.1203, 0, 0.3873], ["K", "4c", 0.16, 0.4742, 0.1581], ["H", "4c", 0.0266, 0.9735, 0.9642], ["H", "4c", 0.0163, 0.4726, 0.599], ["H", "4c", 0.1123, 0.9523, 0.6303], ["H", "4c", 0.1424, 0.2594, 0.8114], ["H", "4c", 0.2048, 0.947, 0.0246], ["C", "4c", 0.0582, 0.5706, 0.8336], ["C", "4c", 0.0948, 0.5778, 0.669], ["C", "4c", 0.1417, 0.4799, 0.8114], ["C", "4c", 0.1687, 0.5019, 0.6299], ["O", "2a", 0, 0.0955, 0], ["O", "4c", 0.0379, 0.4811, 0.2478], ["O", "4c", 0.0762, 0.8583, 0.6625], ["O", "4c", 0.0896, 0.7352, 0.9283], ["O", "4c", 0.1816, 0.2556, 0.6205], ["O", "4c", 0.2108, 0.6902, 0.6089], ["O", "4c", 0.2485, 0.5857, 0.9072]], "relaxed_in": "r²SCAN+rVV10", "starting_structure": "a measured one from the Crystallography Open Database"}, "ground_state": {"method": "r²SCAN+rVV10", "program": "dft", "energy_above_hull_meV_per_atom": 124, "magnetic_order": "none"}, "run_times": {"this_property": ["HSE06 single point (35 atoms, 12 k-points): 19 s on 16 vCPUs (AMD EPYC).", "HSE06 DFPT permittivity and Born charges with their ground state (35 atoms, 12 k-points, further k-points of its own for the field's response): 80 s on 16 vCPUs (Intel Xeon).", "Together these used 26 vCPU-minutes."]}}